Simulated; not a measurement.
{"formula": "Pd3Au2In8", "space_group": "Cmmm", "property": "Mössbauer parameters", "of": {"nucleus": "197Au"}, "method": {"name": "r²SCAN", "program": "dft", "known_error": "Those of linear gold(I) were 11 to 38% too small, and those of square-planar gold(III) up to 1.9 mm/s off, most of all where the measured one is near zero."}, "notes": ["Spin–orbit coupling is left out, which can move the gradients at and beside Au and In. In our tests it moved some heavy elements' by next to nothing, and Bi's in Bi₂Se₃ by over half.", "The line was fitted to shifts from −1.47 to +2.45 mm/s, so one outside that range may be further off."], "values": {"sites": {"Au": {"isomer_shift_mm_per_s": null, "quadrupole_splitting_mm_per_s": 0.57, "Vzz_1e21_V_per_m2": 5.31, "asymmetry": 0.13, "Vzz_axis": "along b"}}}, "structure": {"cell": {"a": 9.179, "b": 13.165, "c": 4.577}, "sites": [["Pd", "2a", 0, 0, 0], ["Pd", "4h", 0.2469, 0, 0.5], ["Au", "4i", 0, 0.2535, 0], ["In", "4j", 0, 0.1277, 0.5], ["In", "4j", 0, 0.382, 0.5], ["In", "8p", 0.246, 0.3771, 0]], "relaxed_in": "r²SCAN", "starting_structure": "a calculated one from the Alexandria database"}, "ground_state": {"method": "r²SCAN", "program": "dft", "energy_above_hull_meV_per_atom": 38, "magnetic_order": "none"}, "notes_on_the_results": {"notes": ["The parameters are for atoms at rest. Velocities are for the γ ray of 77.3 keV. The splitting has the sign of eQVzz, for the ground level's tabulated quadrupole moment Q of +547 mb (Stone, IAEA, INDC(NDS)-0833, 2021).", "At Au the isomer shift comes out as +3.82 mm/s.", "By Löwdin's projections in the DFT code, Au's d orbitals hold 9.61 electrons, and dxy + dx²−y² − (dxz + dyz)/2 − dz² is 0.00, with z along the axis of Vzz. These counts move charge from anions to cations, so they compare only between sites with like neighbours, and to about 0.03 electron. A positive imbalance makes Vzz more positive, but uneven p orbitals, which aren't counted, often outweigh it.", "The isomer shift is against a source in Pt, from the density at the nucleus by a straight line that is fitted to the measured shifts of 12 sites. It misses those by nearly a fifth of their range, so the shift isn't given as a value."]}, "run_times": {"this_property": ["r²SCAN single point with electric field gradients (13 atoms, 704 k-points): 92 s on 4 vCPUs (Intel Xeon).", "r²SCAN single point with electric field gradients on a coarser k-mesh as a check (13 atoms, 324 k-points): 24 s on 4 vCPUs (Intel Xeon).", "r²SCAN single point (13 atoms, 324 k-points): 22 s on 16 vCPUs (AMD EPYC).", "Together these used 14 vCPU-minutes."]}}